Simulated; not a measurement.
{"formula": "NaCa2Al4(CO3)4(OH)8Cl", "space_group": "P4/nmm", "property": "electric field gradients and quadrupole couplings", "method": {"name": "r²SCAN+rVV10", "program": "dft", "known_error": "In our tests on 74 crystals, 83 quadrupole couplings of various elements lay typically 10% from the measured ones, and within 25% four times in five, though small ones can be far off."}, "notes": ["The gradients are for atoms at rest. Vzz is the tensor's principal value of largest size. A coupling is the size of eQVzz/h, for the isotope's tabulated quadrupole moment Q (Stone, IAEA, INDC(NDS)-0833, 2021). A site's number counts its element's sites in the structure's order.", "Our tests had no ²H. Where water or a CH₃, NH₃ or NH₄ group turns, a measured coupling is an average, and can be far smaller.", "The remaining notes are on the crystal's structure and ground state.", "The gap in r²SCAN+rVV10 is typically 20 to 30% too narrow, by our tests."], "caution": "Some of these results are doubtful; see the notes after them.", "values": {"sites": {"Na": {"Vzz_1e21_V_per_m2": 1.26, "asymmetry": 0.0, "isotope": "23Na", "quadrupole_coupling_size_MHz": 3.18, "highest_NQR_line_MHz": 1.59}, "Ca": {"Vzz_1e21_V_per_m2": 5.25, "asymmetry": 0.98, "isotope": "43Ca", "quadrupole_coupling_size_MHz": 5.18, "highest_NQR_line_MHz": 0.996}, "Al": {"Vzz_1e21_V_per_m2": 1.72, "asymmetry": 0.28, "isotope": "27Al", "quadrupole_coupling_size_MHz": 6.1, "highest_NQR_line_MHz": 1.8}, "H1": {"Vzz_1e21_V_per_m2": 3.84, "asymmetry": 0.1, "isotope": "2H", "quadrupole_coupling_size_MHz": 0.265, "highest_NQR_line_MHz": 0.206}, "H2": {"Vzz_1e21_V_per_m2": 3.86, "asymmetry": 0.04, "isotope": "2H", "quadrupole_coupling_size_MHz": 0.267, "highest_NQR_line_MHz": 0.202}, "C": {"Vzz_1e21_V_per_m2": 2.88, "asymmetry": 0.38}, "O1": {"Vzz_1e21_V_per_m2": -11.5, "asymmetry": 0.95, "isotope": "17O", "quadrupole_coupling_size_MHz": 7.13, "highest_NQR_line_MHz": 1.9}, "O2": {"Vzz_1e21_V_per_m2": 11.4, "asymmetry": 0.85, "isotope": "17O", "quadrupole_coupling_size_MHz": 7.05, "highest_NQR_line_MHz": 1.91}, "O3": {"Vzz_1e21_V_per_m2": 10.6, "asymmetry": 0.38, "isotope": "17O", "quadrupole_coupling_size_MHz": 6.55, "highest_NQR_line_MHz": 1.91}, "O4": {"Vzz_1e21_V_per_m2": 12.7, "asymmetry": 0.62, "isotope": "17O", "quadrupole_coupling_size_MHz": 7.84, "highest_NQR_line_MHz": 2.21}, "Cl": {"Vzz_1e21_V_per_m2": 1.35, "asymmetry": 0.0, "Vzz_axis": "along c", "isotope": "35Cl", "quadrupole_coupling_size_MHz": 2.68, "highest_NQR_line_MHz": 1.34}}}, "structure": {"origin_choice": 2, "cell": {"a": 11.172, "c": 6.493}, "sites": [["Na", "2c", 0.25, 0.25, 0.0753], ["Ca", "4d", 0, 0, 0], ["Al", "8h", 0.0952, 0.9048, 0.5], ["H", "8i", 0.25, 0.5564, 0.2619], ["H", "8j", 0.121, 0.121, 0.4171], ["C", "8i", 0.25, 0.5115, 0.8449], ["O", "8i", 0.25, 0.0371, 0.0221], ["O", "8i", 0.25, 0.5937, 0.397], ["O", "8j", 0.0607, 0.0607, 0.3877], ["O", "16k", 0.0367, 0.6497, 0.2411], ["Cl", "2c", 0.25, 0.25, 0.5286]], "relaxed_in": "r²SCAN+rVV10", "starting_structure": "a measured one from the Crystallography Open Database"}, "ground_state": {"method": "r²SCAN+rVV10", "program": "dft", "energy_above_hull_meV_per_atom": 0, "magnetic_order": "none"}, "notes_on_the_results": {"notes": ["By Löwdin's projections, Cl's p orbital along the axis of Vzz holds 1.91 electrons, and the two across it 1.87 each on average. These counts move charge from anions to cations, so they compare only between sites with like neighbours, and to about 0.03 electron. In our tests an imbalance of under 0.2 electron followed the gradient poorly.", "Where the asymmetry is near 1, Vzz's sign and axis say little."]}, "run_times": {"this_property": ["r²SCAN+rVV10 single point with electric field gradients (80 atoms, 54 k-points): 27 s on 16 vCPUs (AMD EPYC).", "r²SCAN+rVV10 single point (80 atoms, 54 k-points): 40 s on 16 vCPUs (AMD EPYC).", "Together these used 18 vCPU-minutes."]}}